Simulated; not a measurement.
{"material": "amorphous SiO₂/largely crystalline HfO₂ with an oxide layer of 50% Mo and 50% Pm", "family": "dipole layers between amorphous silica and largely crystalline hafnia", "design": {"dopant": "Mo", "codopant": "Pm", "share": 50}, "added_cations_1e14_per_cm2": {"Mo": 3.63, "Pm": 3.63}, "method": "Learned potentials made this structure. NEP89 quenched the two films, and PET-MAD relaxed them, and then, with every mass set to 25 u, melted the middle of the stack at 5000 K, held it at 3200 K for 4.5 ps, cooled it to 1400 K in 9 ps and then to 100 K, and relaxed it. r²SCAN in our DFT code at 500 eV (PAW, Γ point, dipole correction) then relaxed it for up to 12 steps, towards 0.12 eV/Å. Atoms tagged 0 stayed where the potentials put them, and those tagged 2 moved as one body. The undoped stacks' and crystalline oxides' values were calculated beforehand in our DFT code, with the same PAW files. A threshold shift is the vacuum step of a blank, which is the same stack with a layer of HfO₂, less this stack's. The learned potential is poor for open 4f shells, so it melted La in place of Pm, and only the DFT relaxation tells the two apart. There Pm is trivalent, with its 4f electrons held in the core, so their levels are left out of the gap.", "check_against_measurements": "This method missed its check: for six elements, differences between mean shifts were 0.32 V off, where 0.25 was allowed and predicting no change gives 0.44. That supports a large change's direction, and not its size. The other quantities are unchecked. No measured shift was compared for Mo. No measured shift was compared for Pm.", "limits": "There is no silicon channel, gate metal or fixed charge, and the layer was put at the interface by hand. The potentials have no explicit long-range electrostatics. PET-MAD's energies favour large dipoles more than r²SCAN's do, so it probably exaggerates differences between layers. The slab's free faces can set its gap. The melt's height is fixed by an assumed volume for each oxide, which the added thickness mostly repeats.", "note": "This is one small glass. Its step scatters from glass to glass by 0.6 to 1.2 V, depending on the layer, so only the mean of many is a prediction. A state's shares are as our DFT code divides it among the atoms, and another division would give other shares.", "caution": "Some of these results are doubtful; see the notes after them.", "zero_of_the_shifts": "The blank only adds HfO₂ to HfO₂, which should shift nothing, yet its vacuum step lies 0.26 ± 0.05 V from that of the stack with no layer, for an unknown cause. So the zero of these shifts is unsure by about that much, and those from the blank were mostly more negative than the measured ones.", "threshold_shift_of_all_cells_V": {"mean": -0.366, "standard_error": 0.074, "cells": 124, "mean_from_the_stack_with_no_layer": -0.095}, "r2SCAN": {"vacuum_step_hafnia_less_silica_eV": -2.661, "slab_gap_eV": 1.949, "highest_filled_state_shares": {"O": 0.94, "Si": 0.06, "Hf": 0.0, "Pm": 0.0, "Mo": 0.0}, "lowest_empty_state_shares": {"O": 0.42, "Si": 0.01, "Hf": 0.01, "Pm": 0.02, "Mo": 0.54}, "threshold_shift_V": 1.043, "largest_force_left_eV_per_angstrom": 0.119, "dopants": {"Mo": {"effective_coordination_number": 4.3, "oxygen_bond_angstrom": 1.805, "share_of_its_oxygens_on_Si": 0.28, "share_of_its_oxygens_on_Hf": 0.33}, "Pm": {"effective_coordination_number": 5.93, "oxygen_bond_angstrom": 2.407, "share_of_its_oxygens_on_Si": 0.2, "share_of_its_oxygens_on_Hf": 0.5}}, "Si_O_Si_bridges": 42, "oxygens_on_one_Si": 12, "O_O_bonds": 0}, "structure_from_the_learned_potentials": {"cell_angstrom": [10.5, 10.5, 30.0], "elements": "O O O O O O Si Si O Si Si O Si Si O O O Si O O O O O Si O Si O O O O O O Si O O Si Si Si O Si O O O O Si O O O Si O O Si Si Si O Si O O O Si O Si O O O Si O O O Si O O O Hf O Hf O O Hf O O O O O Hf Hf O O O O O O Hf O Hf O O O O Hf O O O O O O Hf Hf Hf Hf O O Hf O O O Hf Hf O O O Hf O O O Hf Hf Hf O Hf O O O Hf Hf O O Hf O O O O O Hf O O O O O O Pm Pm O Mo Mo O O O Pm Mo O O O O Pm Mo O O O O", "tags": "01001011010111000000111110000110010111011001010100001110001000111111111121122112221212221211211211112221111212112222212221212222212112111211211111111111111111111111111111", "positions_angstrom": [[6.141, 8.973, 7.323], [8.41, 3.918, 10.754], [9.391, 1.949, 9.083], [10.166, 5.298, 6.277], [0.914, 7.593, 9.804], [6.963, 2.756, 8.436], [8.316, 3.199, 9.282], [1.678, 9.065, 12.48], [1.742, 6.793, 5.505], [4.336, 8.928, 10.586], [8.683, 5.002, 6.883], [9.238, 0.328, 11.19], [7.687, 4.843, 14.309], [4.115, 5.616, 18.35], [5.403, 3.307, 6.478], [3.148, 7.397, 7.682], [1.824, 9.548, 8.006], [3.17, 6.574, 6.277], [3.683, 3.306, 8.456], [4.172, 9.455, 9.073], [5.316, 10.049, 11.262], [7.074, 1.682, 10.807], [8.059, 5.439, 12.867], [3.694, 3.278, 10.082], [4.718, 7.349, 10.362], [0.199, 6.823, 6.028], [8.494, 9.266, 6.599], [4.538, 7.1, 5.549], [6.724, 8.22, 5.028], [4.398, 1.977, 10.709], [9.587, 0.913, 13.718], [7.877, 6.436, 6.662], [0.592, 8.653, 8.593], [0.072, 2.573, 11.93], [10.077, 9.801, 9.077], [9.015, 0.432, 9.582], [0.254, 6.811, 11.065], [5.707, 1.177, 11.315], [7.638, 0.006, 8.838], [8.104, 5.426, 11.239], [8.582, 2.345, 19.371], [3.407, 5.007, 6.529], [8.854, 4.558, 8.457], [0.772, 5.287, 11.39], [5.357, 8.448, 5.966], [1.815, 6.089, 14.581], [4.016, 9.436, 6.308], [7.795, 7.222, 19.076], [8.147, 7.855, 5.817], [7.968, 3.675, 6.198], [6.979, 1.038, 6.49], [7.304, 10.127, 7.311], [10.256, 1.005, 12.21], [5.246, 5.858, 9.944], [5.325, 8.508, 13.48], [4.506, 4.257, 7.445], [0.11, 7.644, 7.43], [5.345, 5.358, 8.358], [9.168, 6.601, 10.857], [3.329, 9.028, 7.757], [9.567, 7.525, 5.049], [6.842, 2.643, 6.826], [4.314, 4.701, 10.626], [5.43, 1.83, 15.569], [2.99, 8.938, 11.527], [5.674, 2.609, 14.165], [2.148, 3.228, 10.552], [4.974, 9.202, 20.109], [6.71, 5.863, 10.59], [1.174, 3.745, 11.706], [0.625, 7.838, 12.29], [1.101, 0.082, 12.223], [10.368, 3.508, 24.97], [4.847, 7.38, 21.146], [0.429, 7.634, 20.262], [10.366, 10.198, 23.445], [5.116, 9.08, 23.157], [6.905, 0.058, 21.262], [5.084, 4.052, 20.574], [5.116, 6.358, 22.958], [5.117, 3.828, 23.148], [6.864, 3.509, 24.967], [3.743, 2.526, 21.017], [8.616, 9.083, 23.152], [4.982, 0.838, 20.727], [6.866, 4.947, 23.438], [10.368, 6.314, 24.91], [10.364, 1.065, 24.922], [4.815, 6.217, 17.037], [1.615, 9.078, 23.153], [8.841, 6.842, 16.738], [3.51, 5.242, 21.368], [1.615, 7.606, 24.542], [3.096, 0.01, 21.329], [1.674, 6.116, 20.623], [8.617, 3.833, 23.156], [2.78, 4.013, 15.982], [1.617, 0.792, 19.348], [6.94, 4.982, 21.247], [7.055, 9.008, 19.638], [5.124, 1.107, 22.961], [8.616, 6.36, 22.955], [3.363, 8.754, 24.972], [0.674, 5.854, 16.829], [9.397, 5.413, 19.03], [10.21, 3.511, 17.571], [4.214, 9.58, 17.881], [1.616, 2.359, 24.546], [6.901, 6.713, 17.295], [5.115, 7.607, 24.545], [10.308, 5.169, 21.278], [5.152, 6.156, 19.574], [10.368, 4.945, 23.439], [3.367, 6.312, 24.914], [1.62, 6.355, 22.956], [10.364, 8.755, 24.969], [3.366, 10.192, 23.444], [8.439, 6.274, 20.748], [6.865, 6.315, 24.913], [6.866, 8.756, 24.97], [8.617, 1.113, 22.961], [1.786, 1.858, 21.016], [1.618, 3.826, 23.152], [8.499, 1.26, 16.418], [3.367, 3.506, 24.969], [3.367, 4.944, 23.439], [8.615, 7.61, 24.54], [5.118, 2.361, 24.543], [3.369, 1.064, 24.913], [8.849, 0.926, 20.777], [1.612, 1.106, 22.964], [4.438, 3.998, 18.581], [3.252, 0.263, 16.532], [6.866, 10.198, 23.446], [10.1, 3.635, 19.639], [0.029, 10.276, 21.307], [6.916, 7.74, 21.281], [8.616, 2.36, 24.547], [2.442, 8.834, 18.404], [0.814, 1.591, 15.951], [6.87, 1.066, 24.921], [4.704, 0.882, 18.668], [1.922, 3.777, 13.172], [1.599, 9.283, 20.246], [2.614, 5.995, 18.774], [4.201, 6.124, 14.128], [10.224, 9.52, 15.92], [6.725, 8.094, 15.679], [7.396, 4.705, 17.493], [8.595, 10.134, 19.297], [2.542, 2.251, 17.668], [4.016, 10.495, 14.403], [2.123, 9.093, 14.043], [9.886, 0.7, 15.527], [2.917, 4.721, 14.398], [6.06, 8.707, 17.894], [6.616, 5.809, 15.057], [10.32, 2.371, 21.24], [6.799, 2.499, 17.736], [5.312, 7.432, 14.818], [5.531, 1.419, 13.016], [6.15, 2.45, 20.194], [2.886, 7.801, 21.011], [4.457, 3.632, 13.889], [1.568, 7.982, 16.115], [9.584, 5.174, 16.976], [4.093, 8.448, 15.864], [1.605, 3.532, 19.717], [9.044, 4.646, 15.233], [7.11, 3.338, 14.142]]}, "structure_after_r2SCAN": {"cell_angstrom": [10.5, 10.5, 30.0], "elements": "O O O O O O Si Si O Si Si O Si Si O O O Si O O O O O Si O Si O O O O O O Si O O Si Si Si O Si O O O O Si O O O Si O O Si Si Si O Si O O O Si O Si O O O Si O O O Si O O O Hf O Hf O O Hf O O O O O Hf Hf O O O O O O Hf O Hf O O O O Hf O O O O O O Hf Hf Hf Hf O O Hf O O O Hf Hf O O O Hf O O O Hf Hf Hf O Hf O O O Hf Hf O O Hf O O O O O Hf O O O O O O Pm Pm O Mo Mo O O O Pm Mo O O O O Pm Mo O O O O", "tags": "01001011010111000000111110000110010111011001010100001110001000111111111121122112221212221211211211112221111212112222212221212222212112111211211111111111111111111111111111", "positions_angstrom": [[6.141, 8.973, 7.323], [8.507, 3.892, 10.748], [9.391, 1.949, 9.083], [10.166, 5.298, 6.277], [0.988, 7.601, 9.799], [6.963, 2.756, 8.436], [8.327, 3.184, 9.28], [1.873, 9.052, 12.426], [1.742, 6.793, 5.505], [4.506, 8.882, 10.528], [8.683, 5.002, 6.883], [9.32, 0.322, 11.21], [7.956, 4.569, 14.217], [4.318, 5.181, 18.123], [5.403, 3.307, 6.478], [3.148, 7.397, 7.682], [1.824, 9.548, 8.006], [3.17, 6.574, 6.277], [3.683, 3.306, 8.456], [4.172, 9.455, 9.073], [5.572, 9.967, 11.107], [7.25, 1.664, 10.738], [8.15, 5.357, 12.834], [3.823, 3.219, 10.073], [4.815, 7.3, 10.316], [0.199, 6.823, 6.028], [8.494, 9.266, 6.599], [4.538, 7.1, 5.549], [6.724, 8.22, 5.028], [4.58, 1.91, 10.628], [9.919, 0.718, 13.726], [7.877, 6.436, 6.662], [0.592, 8.653, 8.593], [0.226, 2.528, 11.984], [10.077, 9.801, 9.077], [9.011, 0.441, 9.604], [0.406, 6.771, 11.068], [5.887, 1.096, 11.206], [7.638, 0.006, 8.838], [8.219, 5.403, 11.211], [8.904, 1.932, 19.102], [3.407, 5.007, 6.529], [8.854, 4.558, 8.457], [0.928, 5.236, 11.366], [5.357, 8.448, 5.966], [2.352, 6.022, 14.624], [4.016, 9.436, 6.308], [8.011, 6.765, 18.887], [8.147, 7.855, 5.817], [7.968, 3.675, 6.198], [6.979, 1.038, 6.49], [7.304, 10.127, 7.311], [10.43, 0.938, 12.166], [5.35, 5.809, 9.939], [5.759, 8.311, 13.245], [4.506, 4.257, 7.445], [0.11, 7.644, 7.43], [5.345, 5.358, 8.358], [9.313, 6.575, 10.91], [3.329, 9.028, 7.757], [9.567, 7.525, 5.049], [6.842, 2.643, 6.826], [4.475, 4.619, 10.647], [5.771, 1.511, 15.481], [3.27, 8.936, 11.608], [5.95, 2.345, 14.101], [2.305, 3.131, 10.609], [5.299, 8.798, 19.872], [6.837, 5.861, 10.544], [1.325, 3.7, 11.724], [0.877, 7.765, 12.296], [1.258, 0.006, 12.02], [10.694, 3.086, 24.727], [5.183, 6.966, 20.898], [0.745, 7.255, 20.067], [10.692, 9.776, 23.202], [5.442, 8.658, 22.914], [7.234, -0.345, 21.013], [5.375, 3.626, 20.323], [5.442, 5.936, 22.715], [5.443, 3.406, 22.905], [7.19, 3.086, 24.725], [4.053, 2.095, 20.786], [8.942, 8.661, 22.909], [5.306, 0.426, 20.481], [7.192, 4.524, 23.195], [10.694, 5.892, 24.667], [10.69, 0.642, 24.679], [4.937, 5.845, 16.813], [1.941, 8.656, 22.91], [8.979, 6.484, 16.609], [3.82, 4.813, 21.142], [1.941, 7.184, 24.299], [3.424, -0.421, 21.092], [1.968, 5.735, 20.443], [8.943, 3.411, 22.913], [3.018, 3.724, 15.914], [2.004, 0.319, 19.063], [7.231, 4.578, 21.015], [7.391, 8.593, 19.39], [5.45, 0.685, 22.718], [8.942, 5.938, 22.712], [3.689, 8.332, 24.729], [0.957, 5.812, 16.631], [9.74, 5.072, 18.815], [10.527, 3.274, 17.29], [4.548, 9.197, 17.632], [1.942, 1.937, 24.304], [7.052, 6.222, 17.116], [5.441, 7.185, 24.302], [10.643, 4.732, 21.042], [5.411, 5.733, 19.31], [10.694, 4.522, 23.196], [3.693, 5.889, 24.671], [1.946, 5.933, 22.713], [10.69, 8.333, 24.726], [3.692, 9.77, 23.201], [8.736, 5.858, 20.515], [7.191, 5.892, 24.67], [7.192, 8.334, 24.728], [8.943, 0.691, 22.718], [2.08, 1.397, 20.732], [1.944, 3.404, 22.909], [8.761, 0.919, 16.374], [3.693, 3.083, 24.726], [3.693, 4.522, 23.196], [8.941, 7.188, 24.297], [5.444, 1.938, 24.3], [3.695, 0.641, 24.67], [9.177, 0.526, 20.513], [1.938, 0.684, 22.721], [4.676, 3.56, 18.343], [3.587, -0.118, 16.31], [7.192, 9.776, 23.203], [10.419, 3.235, 19.326], [0.406, 9.902, 21.06], [7.231, 7.352, 21.076], [8.942, 1.938, 24.304], [2.793, 8.38, 18.137], [1.116, 1.212, 16.039], [7.196, 0.644, 24.678], [5.037, 0.51, 18.428], [2.126, 3.759, 13.167], [1.952, 8.865, 19.99], [2.839, 5.526, 18.625], [4.599, 5.842, 13.836], [10.475, 9.184, 15.824], [7.037, 7.726, 15.509], [7.554, 4.276, 17.398], [8.976, 9.67, 19.095], [2.961, 1.85, 17.456], [4.428, 10.122, 14.213], [2.325, 9.176, 13.983], [10.181, 0.389, 15.512], [3.258, 4.527, 14.373], [6.369, 8.332, 17.667], [6.855, 5.433, 15.037], [10.641, 1.962, 20.956], [7.082, 2.136, 17.553], [5.687, 7.161, 14.529], [5.719, 1.21, 12.916], [6.469, 2.046, 19.954], [3.224, 7.395, 20.79], [4.714, 3.359, 13.897], [1.934, 7.893, 15.926], [9.96, 4.98, 16.77], [4.43, 8.133, 15.58], [1.915, 2.983, 19.377], [9.368, 4.412, 15.04], [7.393, 3.059, 14.004]]}, "notes_on_the_results": {"known_limit": "Where our DFT code holds a lanthanide's 4f shell in the core, it uses pslibrary's PAW files with an added f projector. That projector was set by agreement with VASP, so a repeat in VASP isn't wholly independent. "}, "run_times": ["melt and quench of 2 cells with the learned potential PET-MAD, 64 runs (170 atoms): 2,472 to 7,018 s each on 4 vCPUs (AMD EPYC, Intel Xeon).", "r²SCAN relaxation in our DFT code, 126 runs (170 atoms): 130 to 1,284 s each on 16 vCPUs (AMD EPYC, Intel Xeon).", "HSE06 single point in our DFT code, 4 runs (170 atoms): 498 to 1,972 s each on 16 vCPUs (AMD EPYC, Intel Xeon)."]}